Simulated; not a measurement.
{"formula": "K2Mg(CO3)2", "space_group": "R-3m", "property": "the elastic constants, and the bulk, shear and Young's moduli, in HSE06", "method": {"name": "small strains in HSE06, starting from the crystal as relaxed in HSE06", "program": "dft", "run_in": "HSE06", "as_run": ["The DFT code strained the relaxed crystal in HSE06. Its stresses are corrected for a coarse k-mesh by runs of r²SCAN."], "by_quantity": ["bulk modulus: HSE06, Hill's mean"], "in_general": "The crystal is relaxed in HSE06, with D3 dispersion if its ground state is in HSE06+D3 or has layers, chains or molecules, and strained slightly along each independent direction, in its magnetic order. Each cell's atoms are relaxed on a coarse k-mesh, and r²SCAN's change of stress on a fine one corrects for that, except in magnetic, correlated or nearly gapless insulators. The moduli are Hill's means at 0 K. The DFT code relaxes the crystal and each strained cell's atoms, and gives the stresses. Our own scripts combine them and fit the constants."}, "notes": ["The DFT code strained the relaxed crystal in HSE06. Its stresses are corrected for a coarse k-mesh by runs of r²SCAN."], "caution": "Some of these results are doubtful; see the notes after them.", "structure": {"cell": {"a": 5.153, "c": 17.621}, "sites": [["K", "6c", 0, 0, 0.2108], ["Mg", "3a", 0, 0, 0], ["C", "6c", 0, 0, 0.4028], ["O", "18h", 0.1437, 0.8563, 0.5959]], "relaxed_in": "HSE06", "starting_structure": "a calculated one from the Materials Project"}, "values": {"bulk_modulus_in_HSE06_in_GPa": 55, "shear_modulus_in_HSE06_in_GPa": 29, "Young's_modulus_in_HSE06_in_GPa": 73}, "notes_on_the_results": {"notes": ["Elastic constants in GPa (atoms relaxed under strains of about 1%, x along a and y in the plane of a and b): C₁₁ = 162, C₁₂ = 52.3, C₁₃ = 23.8, C₃₃ = 54.9, C₄₄ = 13.3, C₁₄ = −1.1.", "A polycrystal, by Hill's mean: bulk modulus 55.4 GPa, shear modulus 28.6 GPa, Young's modulus 73.3 GPa, Poisson's ratio 0.28. The crystal is so anisotropic that the mean is only a rough guide, since Reuss's and Voigt's bounds put the bulk modulus between 46.4 and 64.4 GPa and the shear modulus between 22.3 and 34.9 GPa.", "Held at HSE06's lattice and not its own, and with its atoms relaxed, r²SCAN gives a bulk modulus of 55.4 GPa and a shear modulus of 27.5 GPa."]}, "run_times": {"this_calculation": ["r²SCAN relaxation in a fixed cell for the elastic constants (11 atoms, 196 k-points, 5 steps): 10 s on 4 vCPUs (AMD EPYC).", "r²SCAN relaxation in a fixed cell for the elastic constants, 4 runs (11 atoms, 196 k-points): from 10 s (5 steps) to 19 s (6 steps) on 16 vCPUs, summing to 50 s.", "HSE06 relaxation in a fixed cell for the elastic constants, 4 runs (11 atoms, 25 k-points): from 8 s (3 steps) to 19 s (5 steps) on 16 vCPUs, summing to 51 s.", "r²SCAN single point for the elastic constants, 8 runs (11 atoms): from 5 s (25 k-points) to 15 s (196 k-points) on 4 vCPUs (AMD EPYC), summing to 65 s.", "Together these used 32 vCPU-minutes."]}}